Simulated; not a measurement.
{"material": "amorphous SiO₂/largely crystalline HfO₂ with an oxide layer of 75% Dy and 25% Sn", "family": "dipole layers between amorphous silica and largely crystalline hafnia", "design": {"dopant": "Dy", "codopant": "Sn", "share": 25}, "added_cations_1e14_per_cm2": {"Dy": 5.44, "Sn": 1.81}, "method": "Learned potentials made this structure. NEP89 quenched the two films, and PET-MAD relaxed them, and then, with every mass set to 25 u, melted the middle of the stack at 5000 K, held it at 3200 K for 4.5 ps, cooled it to 1400 K in 9 ps and then to 100 K, and relaxed it. r²SCAN in our DFT code at 500 eV (PAW, Γ point, dipole correction) then relaxed it for up to 12 steps, towards 0.12 eV/Å. Atoms tagged 0 stayed where the potentials put them, and those tagged 2 moved as one body. The undoped stacks' and crystalline oxides' values were calculated beforehand in our DFT code, with the same PAW files. A threshold shift is the vacuum step of a blank, which is the same stack with a layer of HfO₂, less this stack's. The learned potential is poor for open 4f shells, so it melted Y in place of Dy, and only the DFT relaxation tells the two apart. There Dy is trivalent, with its 4f electrons held in the core, so their levels are left out of the gap.", "check_against_measurements": "This method missed its check: for six elements, differences between mean shifts were 0.32 V off, where 0.25 was allowed and predicting no change gives 0.44. That supports a large change's direction, and not its size. The other quantities are unchecked. Measured with Dy alone, in other stacks: about −0.25 V from a 1 nm cap, of which an unknown share reached the interface (Van Elshocht et al., Journal of Vacuum Science and Technology B 27, 209, 2009). No measured shift was compared for Sn.", "limits": "There is no silicon channel, gate metal or fixed charge, and the layer was put at the interface by hand. The potentials have no explicit long-range electrostatics. PET-MAD's energies favour large dipoles more than r²SCAN's do, so it probably exaggerates differences between layers. The slab's free faces can set its gap. The melt's height is fixed by an assumed volume for each oxide, which the added thickness mostly repeats.", "note": "This is one small glass. Its step scatters from glass to glass by 0.6 to 1.2 V, depending on the layer, so only the mean of many is a prediction. A state's shares are as our DFT code divides it among the atoms, and another division would give other shares.", "caution": "Some of these results are doubtful; see the notes after them.", "zero_of_the_shifts": "The blank only adds HfO₂ to HfO₂, which should shift nothing, yet its vacuum step lies 0.26 ± 0.05 V from that of the stack with no layer, for an unknown cause. So the zero of these shifts is unsure by about that much, and those from the blank were mostly more negative than the measured ones. This layer's mean shift is negative from the blank and positive from the stack with no layer, so the calculation doesn't show which way it moves a threshold.", "threshold_shift_of_all_cells_V": {"mean": -0.245, "standard_error": 0.073, "cells": 123, "mean_from_the_stack_with_no_layer": 0.01}, "r2SCAN": {"vacuum_step_hafnia_less_silica_eV": -1.8, "slab_gap_eV": 4.031, "highest_filled_state_shares": {"O": 0.95, "Si": 0.0, "Hf": 0.01, "Dy": 0.03, "Sn": 0.0}, "lowest_empty_state_shares": {"O": 0.58, "Si": 0.03, "Hf": 0.09, "Dy": 0.05, "Sn": 0.25}, "threshold_shift_V": 0.023, "largest_force_left_eV_per_angstrom": 0.076, "dopants": {"Dy": {"effective_coordination_number": 5.77, "oxygen_bond_angstrom": 2.284, "share_of_its_oxygens_on_Si": 0.52, "share_of_its_oxygens_on_Hf": 0.6}, "Sn": {"effective_coordination_number": 5.16, "oxygen_bond_angstrom": 2.042, "share_of_its_oxygens_on_Si": 0.5, "share_of_its_oxygens_on_Hf": 0.4}}, "Si_O_Si_bridges": 39, "oxygens_on_one_Si": 19, "O_O_bonds": 0}, "structure_from_the_learned_potentials": {"cell_angstrom": [10.5, 10.5, 30.0], "elements": "O O Si O Si Si Si O O O O Si O O O O O O O Si O Si O Si O Si Si O O Si O Si O O O O O Si O O Si O Si Si O O Si O O O O Si Si O O O Si O Si O O O O O O O O Si O Si Si O O O O O Hf O O Hf Hf Hf O O Hf O O O O O Hf O O Hf Hf Hf Hf O O O O O Hf O Hf O O O Hf O O O O O O O Hf Hf Hf Hf Hf O Hf Hf O O O O O O Hf O O Hf O O O Hf O O Hf O O O O O O O Dy O O O Dy O Dy O O O Sn Dy Sn Dy Dy O O", "tags": "101011100100100101101010100100100100001110111010000001001110011101100010112121111111211222211212121111211221211222221111112121111111211112211111111111111111111111111", "positions_angstrom": [[3.898, 1.482, 10.249], [4.858, 1.587, 7.868], [4.771, 6.569, 9.767], [4.294, 5.002, 6.946], [0.226, 2.777, 17.361], [5.184, 0.883, 11.037], [8.328, 7.965, 16.285], [9.667, 4.363, 6.35], [8.791, 8.791, 8.494], [10.25, 4.079, 16.523], [9.619, 6.216, 8.014], [8.195, 3.984, 6.971], [3.916, 5.391, 10.47], [8.882, 0.385, 5.399], [7.023, 5.058, 6.615], [10.249, 4.783, 10.226], [2.601, 3.229, 6.134], [0.557, 3.034, 13.442], [8.987, 2.655, 10.884], [2.325, 1.642, 6.235], [7.07, 8.951, 15.648], [7.65, 1.052, 6.245], [8.111, 8.084, 17.946], [9.894, 7.629, 8.75], [2.48, 3.575, 11.696], [5.708, 5.776, 7.203], [1.197, 8.036, 6.474], [9.74, 6.054, 12.512], [0.794, 8.129, 8.072], [0.125, 5.529, 6.92], [5.263, 7.353, 11.104], [8.999, 10.402, 8.499], [2.305, 1.253, 7.838], [5.179, 9.802, 10.708], [0.942, 1.291, 5.492], [7.701, 0.554, 7.797], [5.988, 5.991, 8.79], [3.509, 1.893, 8.745], [6.648, 1.481, 10.684], [7.338, 6.202, 13.579], [2.959, 5.129, 11.76], [0.524, 9.231, 5.622], [5.06, 8.737, 11.918], [1.93, 2.554, 12.829], [10.178, 9.737, 18.829], [8.339, 3.732, 8.568], [0.12, 6.078, 11.158], [3.242, 3.494, 8.754], [4.696, 9.592, 7.311], [5.389, 7.23, 6.541], [7.774, 2.646, 6.192], [4.857, 0.524, 6.61], [4.173, 8.086, 7.219], [7.809, 4.931, 11.109], [3.883, 7.493, 8.712], [3.593, 0.827, 5.626], [8.798, 4.055, 10.114], [9.51, 9.136, 15.957], [8.299, 5.302, 12.646], [1.544, 5.079, 7.58], [6.196, 0.616, 5.711], [8.29, 0.903, 12.734], [3.652, 5.399, 13.227], [10.167, 7.395, 10.318], [0.556, 6.672, 5.853], [8.972, 0.27, 10.084], [1.675, 6.104, 11.54], [10.387, 0.167, 5.979], [2.803, 8.039, 6.358], [2.924, 4.26, 7.349], [8.212, 1.271, 11.125], [10.269, 0.291, 7.589], [5.035, 2.727, 21.336], [8.442, 0.97, 21.796], [6.087, 4.489, 22.777], [9.378, 6.645, 15.964], [1.812, 6.235, 23.754], [6.952, 6.673, 16.362], [2.306, 4.999, 16.058], [1.314, 6.202, 20.229], [6.284, 6.126, 18.26], [0.651, 9.837, 16.713], [2.882, 1.078, 20.147], [8.491, 7.908, 21.775], [9.497, 0.986, 23.532], [4.049, 2.908, 16.669], [4.356, 6.215, 17.273], [6.085, 0.988, 22.785], [8.283, 2.736, 23.879], [3.142, 7.987, 23.716], [6.975, 6.241, 22.159], [1.731, 2.949, 18.076], [3.074, 2.523, 14.046], [1.812, 9.732, 23.758], [4.07, 8.006, 21.832], [6.976, 2.738, 22.16], [1.507, 2.69, 20.174], [8.281, 6.231, 23.874], [7.586, 6.225, 20.039], [5.346, 4.366, 18.674], [7.818, 0.836, 18.083], [10.04, 6.222, 18.837], [9.499, 4.487, 23.519], [4.73, 0.529, 15.148], [3.454, 4.434, 17.971], [3.138, 0.985, 23.705], [0.06, 2.729, 22.816], [4.39, 9.221, 16.92], [6.975, 9.739, 22.162], [8.455, 4.535, 21.768], [2.547, 6.24, 21.879], [8.281, 9.733, 23.885], [0.06, 6.234, 22.818], [0.059, 9.732, 22.827], [6.085, 7.988, 22.786], [0.772, 4.482, 24.592], [4.09, 4.467, 21.86], [4.057, 0.988, 21.851], [3.684, 0.695, 16.878], [8.861, 4.485, 19.692], [0.631, 6.036, 16.832], [3.702, 8.888, 12.855], [9.497, 7.987, 23.528], [9.069, 8.025, 19.739], [3.14, 4.488, 23.704], [2.928, 8.087, 19.943], [0.37, 1.027, 20.505], [2.547, 9.707, 21.899], [0.451, 8.014, 20.547], [5.01, 6.234, 21.322], [3.445, 7.866, 17.983], [5.035, 9.75, 21.292], [0.772, 0.987, 24.601], [8.889, 0.932, 19.722], [7.565, 2.412, 15.65], [5.132, 0.947, 18.17], [2.061, 6.027, 18.392], [1.811, 2.734, 23.752], [0.771, 7.981, 24.599], [2.136, 10.461, 15.411], [1.542, 9.879, 20.032], [2.987, 4.321, 20.013], [7.709, 9.663, 20.151], [2.554, 2.796, 21.942], [1.477, 7.91, 16.802], [0.35, 4.424, 20.504], [2.228, 10.125, 18.11], [6.208, 8.835, 13.069], [7.847, 4.752, 15.557], [7.672, 2.742, 20.112], [0.076, 1.433, 16.482], [8.501, 3.983, 13.578], [6.381, 9.621, 18.068], [1.95, 0.96, 12.469], [5.718, 7.111, 14.574], [5.41, 7.827, 18.927], [9.867, 2.707, 18.776], [5.016, 0.982, 12.653], [3.763, 4.16, 14.895], [6.552, 2.584, 17.731], [3.316, 0.211, 13.701], [6.661, 0.173, 14.208], [9.408, 2.154, 14.324], [7.801, 4.577, 17.916], [5.566, 4.853, 15.163]]}, "structure_after_r2SCAN": {"cell_angstrom": [10.5, 10.5, 30.0], "elements": "O O Si O Si Si Si O O O O Si O O O O O O O Si O Si O Si O Si Si O O Si O Si O O O O O Si O O Si O Si Si O O Si O O O O Si Si O O O Si O Si O O O O O O O O Si O Si Si O O O O O Hf O O Hf Hf Hf O O Hf O O O O O Hf O O Hf Hf Hf Hf O O O O O Hf O Hf O O O Hf O O O O O O O Hf Hf Hf Hf Hf O Hf Hf O O O O O O Hf O O Hf O O O Hf O O Hf O O O O O O O Dy O O O Dy O Dy O O O Sn Dy Sn Dy Dy O O", "tags": "101011100100100101101010100100100100001110111010000001001110011101100010112121111111211222211212121111211221211222221111112121111111211112211111111111111111111111111", "positions_angstrom": [[3.888, 1.444, 10.232], [4.858, 1.587, 7.868], [4.766, 6.556, 9.733], [4.294, 5.002, 6.946], [-0.036, 2.529, 17.044], [5.229, 0.874, 10.935], [8.058, 7.76, 16.006], [9.667, 4.363, 6.35], [8.791, 8.791, 8.494], [9.982, 3.812, 16.178], [9.619, 6.216, 8.014], [8.195, 3.984, 6.971], [3.875, 5.398, 10.405], [8.882, 0.385, 5.399], [7.023, 5.058, 6.615], [10.271, 4.776, 10.21], [2.601, 3.229, 6.134], [0.478, 3.006, 13.248], [9.008, 2.651, 10.875], [2.325, 1.642, 6.235], [6.807, 8.829, 15.519], [7.65, 1.052, 6.245], [7.852, 7.834, 17.662], [9.894, 7.629, 8.75], [2.398, 3.601, 11.54], [5.708, 5.776, 7.203], [1.197, 8.036, 6.474], [9.67, 6.043, 12.466], [0.794, 8.129, 8.072], [0.125, 5.529, 6.92], [5.274, 7.325, 11.058], [8.999, 10.402, 8.499], [2.305, 1.253, 7.838], [5.335, 9.801, 10.565], [0.942, 1.291, 5.492], [7.701, 0.554, 7.797], [5.988, 5.991, 8.79], [3.509, 1.893, 8.745], [6.647, 1.565, 10.583], [7.186, 6.117, 13.403], [2.899, 5.137, 11.663], [0.524, 9.231, 5.622], [5.042, 8.755, 11.765], [1.81, 2.507, 12.58], [9.88, 9.476, 18.522], [8.339, 3.732, 8.568], [0.088, 6.086, 11.137], [3.242, 3.494, 8.754], [4.696, 9.592, 7.311], [5.389, 7.23, 6.541], [7.774, 2.646, 6.192], [4.857, 0.524, 6.61], [4.173, 8.086, 7.219], [7.789, 4.942, 10.979], [3.883, 7.493, 8.712], [3.593, 0.827, 5.626], [8.825, 4.041, 10.082], [9.264, 8.882, 15.613], [8.231, 5.282, 12.521], [1.544, 5.079, 7.58], [6.196, 0.616, 5.711], [8.198, 0.84, 12.637], [3.616, 5.386, 13.13], [10.141, 7.408, 10.318], [0.556, 6.672, 5.853], [8.98, 0.273, 10.071], [1.639, 6.146, 11.534], [10.387, 0.167, 5.979], [2.803, 8.039, 6.358], [2.924, 4.26, 7.349], [8.186, 1.282, 11.06], [10.269, 0.291, 7.589], [4.732, 2.469, 20.979], [8.134, 0.724, 21.44], [5.78, 4.232, 22.417], [9.107, 6.421, 15.711], [1.505, 5.978, 23.394], [6.679, 6.508, 16.061], [2.053, 4.744, 15.758], [1.022, 5.937, 19.893], [6.003, 5.896, 17.94], [0.432, 9.586, 16.292], [2.586, 0.822, 19.774], [8.179, 7.657, 21.426], [9.19, 0.729, 23.172], [3.836, 2.696, 16.422], [4.082, 5.969, 16.919], [5.778, 0.731, 22.424], [7.976, 2.479, 23.518], [2.834, 7.73, 23.355], [6.668, 5.984, 21.799], [1.464, 2.69, 17.747], [2.978, 2.397, 13.77], [1.505, 9.475, 23.397], [3.766, 7.752, 21.473], [6.668, 2.48, 21.799], [1.206, 2.423, 19.843], [7.974, 5.973, 23.514], [7.284, 5.963, 19.708], [5.06, 4.16, 18.401], [7.54, 0.599, 17.72], [9.758, 5.971, 18.53], [9.192, 4.23, 23.159], [4.518, 0.392, 14.954], [3.181, 4.205, 17.685], [2.83, 0.727, 23.345], [-0.247, 2.471, 22.455], [4.102, 8.999, 16.614], [6.668, 9.481, 21.802], [8.148, 4.272, 21.416], [2.256, 5.986, 21.534], [7.974, 9.475, 23.525], [-0.248, 5.977, 22.458], [-0.248, 9.475, 22.467], [5.778, 7.731, 22.426], [0.465, 4.224, 24.232], [3.793, 4.212, 21.514], [3.752, 0.729, 21.492], [3.418, 0.475, 16.634], [8.57, 4.231, 19.357], [0.378, 5.802, 16.489], [3.578, 8.914, 12.504], [9.19, 7.73, 23.167], [8.804, 7.778, 19.416], [2.832, 4.231, 23.344], [2.632, 7.839, 19.588], [0.068, 0.777, 20.173], [2.246, 9.46, 21.544], [0.175, 7.756, 20.235], [4.709, 5.978, 20.967], [3.174, 7.617, 17.639], [4.734, 9.493, 20.931], [0.465, 0.73, 24.241], [8.589, 0.668, 19.361], [7.32, 2.176, 15.344], [4.868, 0.705, 17.906], [1.772, 5.792, 18.058], [1.504, 2.476, 23.392], [0.464, 7.724, 24.239], [1.921, 10.281, 15.053], [1.232, 9.621, 19.68], [2.676, 4.087, 19.69], [7.406, 9.42, 19.806], [2.264, 2.527, 21.59], [1.25, 7.657, 16.414], [0.051, 4.16, 20.172], [1.906, 9.875, 17.757], [6.06, 8.788, 13.018], [7.6, 4.566, 15.316], [7.364, 2.49, 19.748], [-0.163, 1.19, 16.155], [8.412, 3.925, 13.394], [6.106, 9.374, 17.736], [1.825, 0.931, 12.171], [5.463, 6.936, 14.268], [5.11, 7.574, 18.599], [9.586, 2.459, 18.437], [5.003, 0.921, 12.542], [3.611, 4.001, 14.69], [6.253, 2.362, 17.407], [3.182, 0.169, 13.42], [6.55, 0.163, 14.164], [9.317, 2.102, 14.119], [7.513, 4.341, 17.593], [5.426, 4.6, 14.961]]}, "notes_on_the_results": {"known_limit": "Where our DFT code holds a lanthanide's 4f shell in the core, it uses pslibrary's PAW files with an added f projector. That projector was set by agreement with VASP, so a repeat in VASP isn't wholly independent. "}, "run_times": ["melt and quench of 2 cells with the learned potential PET-MAD, 64 runs (165 atoms): 2,145 to 5,283 s each on 4 vCPUs (AMD EPYC, Intel Xeon).", "r²SCAN relaxation in our DFT code, 126 runs (165 atoms): 118 to 1,327 s each on 16 vCPUs (AMD EPYC, Intel Xeon).", "HSE06 single point in our DFT code, 4 runs (165 atoms): 868 to 1,175 s each on 16 vCPUs (AMD EPYC, Intel Xeon)."]}